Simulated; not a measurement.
{"material": "amorphous SiO₂/largely crystalline HfO₂ with an oxide layer of 75% Ba and 25% Sc", "family": "dipole layers between amorphous silica and largely crystalline hafnia", "design": {"dopant": "Ba", "codopant": "Sc", "share": 25}, "added_cations_1e14_per_cm2": {"Ba": 5.44, "Sc": 1.81}, "method": "Learned potentials made this structure. NEP89 quenched the two films, and PET-MAD relaxed them, and then, with every mass set to 25 u, melted the middle of the stack at 5000 K, held it at 3200 K for 4.5 ps, cooled it to 1400 K in 9 ps and then to 100 K, and relaxed it. r²SCAN at 500 eV (PAW, Γ point, dipole correction) then relaxed it for up to 12 steps, towards 0.12 eV/Å. Atoms tagged 0 stayed where the potentials put them, and those tagged 2 moved as one body. The undoped stacks' and crystalline oxides' values were calculated beforehand in the DFT code, with the same PAW files. A threshold shift is the vacuum step of a blank, which is the same stack with a layer of HfO₂, less this stack's.", "check_against_measurements": "This method missed its check: for six elements, differences between mean shifts were 0.32 V off, where 0.25 was allowed and predicting no change gives 0.44. That supports a large change's direction, and not its size. The other quantities are unchecked. No measured shift was compared for Ba. Measured with Sc alone, in other stacks: −0.05 V for a whole film of its oxide, with fixed charge taken out (Adachi et al., ECS Transactions 11(4), 157, 2007).", "limits": "There is no silicon channel, gate metal or fixed charge, and the layer was put at the interface by hand. The potentials have no explicit long-range electrostatics. PET-MAD's energies favour large dipoles more than r²SCAN's do, so it probably exaggerates differences between layers. The slab's free faces can set its gap. The melt's height is fixed by an assumed volume for each oxide, which the added thickness mostly repeats.", "note": "This is one small glass. Its step scatters from glass to glass by 0.6 to 1.2 V, depending on the layer, so only the mean of many is a prediction. A state's shares are as the DFT code divides it among the atoms, and another division would give other shares.", "zero_of_the_shifts": "The blank only adds HfO₂ to HfO₂, which should shift nothing, yet its vacuum step lies 0.26 ± 0.05 V from that of the stack with no layer, for an unknown cause. So the zero of these shifts is unsure by about that much, and those from the blank were mostly more negative than the measured ones.", "threshold_shift_of_all_cells_V": {"mean": -1.13, "standard_error": 0.088, "cells": 126, "mean_from_the_stack_with_no_layer": -0.873}, "r2SCAN": {"vacuum_step_hafnia_less_silica_eV": -1.377, "slab_gap_eV": 3.759, "highest_filled_state_shares": {"Si": 0.0, "O": 0.9, "Hf": 0.01, "Ba": 0.04, "Sc": 0.05}, "lowest_empty_state_shares": {"Si": 0.0, "O": 0.4, "Hf": 0.6, "Ba": 0.0, "Sc": 0.0}, "threshold_shift_V": -1.024, "largest_force_left_eV_per_angstrom": 0.068, "dopants": {"Ba": {"effective_coordination_number": 5.51, "oxygen_bond_angstrom": 2.69, "share_of_its_oxygens_on_Si": 0.52, "share_of_its_oxygens_on_Hf": 0.62}, "Sc": {"effective_coordination_number": 4.16, "oxygen_bond_angstrom": 2.022, "share_of_its_oxygens_on_Si": 0.5, "share_of_its_oxygens_on_Hf": 0.5}}, "Si_O_Si_bridges": 41, "oxygens_on_one_Si": 14, "O_O_bonds": 0}, "structure_from_the_learned_potentials": {"cell_angstrom": [10.5, 10.5, 29.0], "elements": "Si O O O O O Si Si Si O O Si O O O O Si O Si O O Si Si O O O Si O O Si O O Si Si O Si O Si O O Si Si Si O O O O O Si O O O O O O O O O Si O O O Si O Si O Si O O O Si O Hf Hf Hf O O O O O O O O O O O O Hf Hf Hf O O Hf Hf Hf O Hf Hf O Hf Hf O O O O O Hf O O O Hf Hf O Hf O O O Hf O Hf O O O O O O O O Hf O O O O O O Hf Hf Hf O Hf O O O O Ba O O Ba O Ba O Ba O Sc O Sc O Ba Ba O O", "tags": "11100010111010010101100000010100011110001100100101010010101101101001010122221122211221111112112221212121112211112111221221111222221221212221112211111111111111111", "positions_angstrom": [[9.245, 5.673, 11.095], [8.923, 5.001, 9.658], [4.953, 6.68, 11.525], [1.648, 9.165, 5.472], [3.771, 7.743, 5.094], [7.476, 1.032, 5.735], [9.662, 10.09, 13.862], [8.667, 5.42, 8.149], [7.862, 4.865, 13.651], [10.438, 0.62, 12.717], [10.39, 8.665, 13.883], [5.131, 8.196, 5.882], [6.303, 8.269, 15.932], [7.151, 5.95, 8.029], [3.136, 3.356, 7.038], [6.305, 5.349, 13.474], [9.757, 3.975, 6.126], [8.472, 4.643, 12.145], [4.71, 3.02, 7.01], [7.805, 3.453, 14.395], [1.869, 4.168, 9.386], [0.182, 9.459, 6.088], [2.316, 7.725, 5.791], [6.136, 0.165, 7.758], [9.752, 8.157, 5.751], [8.655, 4.036, 7.315], [6.038, 0.501, 6.198], [4.483, 0.7, 9.997], [9.465, 2.635, 5.321], [1.426, 4.189, 10.987], [4.958, 1.707, 6.072], [1.26, 6.576, 5.372], [10.224, 6.617, 5.936], [3.668, 7.664, 11.233], [1.463, 6.092, 14.352], [5.733, 1.242, 9.055], [4.366, 8.219, 18.396], [5.891, 5.716, 7.04], [1.317, 1.88, 8.339], [0.708, 3.971, 6.843], [4.102, 0.276, 11.534], [2.497, 5.954, 13.144], [0.189, 0.71, 8.498], [9.818, 6.382, 7.508], [5.988, 8.057, 13.381], [0.458, 9.828, 7.664], [9.933, 0.17, 5.373], [7.024, 1.207, 9.971], [9.016, 1.282, 6.089], [0.845, 2.7, 11.365], [6.062, 6.858, 5.866], [0.198, 0.453, 10.124], [9.345, 1.273, 7.71], [4.539, 5.926, 7.931], [3.333, 7.54, 9.693], [2.402, 7.455, 7.401], [8.782, 7.161, 11.23], [9.585, 5.311, 5.198], [0.937, 1.068, 11.495], [2.536, 4.633, 12.138], [4.741, 8.423, 7.452], [2.418, 7.254, 12.145], [7.587, 8.239, 16.84], [5.104, 2.772, 8.554], [5.375, 6.608, 13.116], [5.697, 9.625, 5.375], [1.774, 3.389, 7.908], [0.327, 5.338, 11.274], [5.662, 4.224, 6.44], [3.978, 6.19, 13.9], [3.788, 7.325, 8.208], [5.262, 0.619, 12.633], [4.406, 4.591, 23.466], [7.906, 9.843, 23.484], [6.156, 1.926, 22.369], [7.906, 0.811, 22.091], [2.799, 7.449, 20.308], [8.066, 10.164, 13.428], [6.158, 8.549, 23.853], [4.407, 3.338, 21.881], [7.91, 8.592, 21.898], [5.605, 4.75, 19.322], [9.064, 8.208, 16.186], [6.154, 5.738, 23.898], [6.153, 0.492, 23.905], [2.508, 0.691, 11.756], [6.268, 2.236, 20.2], [1.117, 4.341, 20.066], [4.198, 9.486, 19.85], [4.481, 3.056, 19.591], [6.094, 7.321, 20.282], [4.406, 0.81, 22.084], [9.418, 5.919, 18.43], [0.934, 1.109, 19.432], [4.406, 9.845, 23.481], [0.906, 0.812, 22.084], [0.906, 4.592, 23.471], [8.133, 3.174, 19.642], [4.409, 8.59, 21.897], [5.862, 9.859, 14.486], [7.905, 4.59, 23.469], [0.969, 3.377, 18.399], [2.656, 0.495, 23.902], [1.935, 3.44, 15.798], [6.097, 0.557, 16.102], [4.306, 0.709, 18.814], [2.658, 7.18, 22.378], [9.653, 3.299, 23.844], [8.061, 1.785, 18.181], [7.835, 9.572, 17.818], [6.29, 0.88, 18.066], [0.968, 8.249, 19.607], [9.659, 8.551, 23.854], [4.294, 6.272, 19.272], [9.542, 4.711, 20.077], [7.642, 7.102, 18.05], [7.907, 6.066, 22.086], [9.656, 1.929, 22.373], [9.781, 2.058, 20.27], [9.658, 7.182, 22.379], [2.658, 5.739, 23.899], [3.098, 4.701, 19.872], [0.851, 0.867, 17.478], [9.489, 7.492, 20.072], [0.893, 8.477, 17.559], [2.658, 3.299, 23.836], [0.902, 3.338, 21.887], [9.657, 0.494, 23.906], [2.656, 1.928, 22.367], [7.906, 3.339, 21.884], [2.172, 9.96, 19.802], [9.656, 5.739, 23.899], [0.908, 6.063, 22.085], [0.939, 6.137, 19.039], [0.907, 8.589, 21.897], [7.593, 8.505, 19.78], [0.906, 9.846, 23.48], [6.157, 7.181, 22.377], [6.155, 3.297, 23.838], [10.004, 9.865, 17.228], [3.995, 9.823, 14.79], [5.152, 2.692, 17.688], [4.408, 6.064, 22.08], [2.656, 8.551, 23.851], [3.178, 7.925, 16.073], [10.425, 5.677, 16.682], [8.235, 4.365, 17.966], [3.241, 1.392, 16.209], [2.519, 2.197, 20.264], [9.78, 2.87, 16.111], [6.278, 9.998, 19.79], [7.17, 8.915, 11.065], [8.633, 5.978, 14.464], [1.809, 4.82, 17.026], [9.815, 0.284, 15.35], [10.199, 6.962, 14.94], [10.112, 9.945, 19.32], [7.826, 2.005, 12.118], [6.088, 4.719, 16.54], [4.152, 9.153, 11.498], [3.676, 5.736, 17.41]]}, "structure_after_r2SCAN": {"cell_angstrom": [10.5, 10.5, 29.0], "elements": "Si O O O O O Si Si Si O O Si O O O O Si O Si O O Si Si O O O Si O O Si O O Si Si O Si O Si O O Si Si Si O O O O O Si O O O O O O O O O Si O O O Si O Si O Si O O O Si O Hf Hf Hf O O O O O O O O O O O O Hf Hf Hf O O Hf Hf Hf O Hf Hf O Hf Hf O O O O O Hf O O O Hf Hf O Hf O O O Hf O Hf O O O O O O O O Hf O O O O O O Hf Hf Hf O Hf O O O O Ba O O Ba O Ba O Ba O Sc O Sc O Ba Ba O O", "tags": "11100010111010010101100000010100011110001100100101010010101101101001010122221122211221111112112221212121112211112111221221111222221221212221112211111111111111111", "positions_angstrom": [[9.353, 5.722, 11.038], [8.947, 4.997, 9.648], [4.98, 6.778, 11.389], [1.648, 9.165, 5.472], [3.771, 7.743, 5.094], [7.476, 1.032, 5.735], [9.665, 10.248, 13.739], [8.667, 5.42, 8.149], [7.964, 5.004, 13.559], [10.435, 0.805, 12.657], [10.436, 8.846, 13.742], [5.131, 8.196, 5.882], [6.401, 8.44, 15.758], [7.151, 5.95, 8.029], [3.136, 3.356, 7.038], [6.43, 5.438, 13.181], [9.757, 3.975, 6.126], [8.713, 4.672, 12.145], [4.71, 3.02, 7.01], [7.83, 3.64, 14.374], [1.951, 4.205, 9.338], [0.182, 9.459, 6.088], [2.316, 7.725, 5.791], [6.136, 0.165, 7.758], [9.752, 8.157, 5.751], [8.655, 4.036, 7.315], [6.038, 0.501, 6.198], [4.469, 0.694, 9.92], [9.465, 2.635, 5.321], [1.502, 4.264, 10.927], [4.958, 1.707, 6.072], [1.26, 6.576, 5.372], [10.224, 6.617, 5.936], [3.677, 7.753, 11.19], [1.584, 6.202, 14.324], [5.738, 1.251, 9.035], [4.462, 8.462, 18.15], [5.891, 5.716, 7.04], [1.317, 1.88, 8.339], [0.708, 3.971, 6.843], [4.094, 0.353, 11.474], [2.598, 5.988, 13.105], [0.189, 0.71, 8.498], [9.818, 6.382, 7.508], [6.045, 8.143, 13.245], [0.458, 9.828, 7.664], [9.933, 0.17, 5.373], [7.028, 1.231, 9.95], [9.016, 1.282, 6.089], [0.863, 2.803, 11.276], [6.062, 6.858, 5.866], [0.196, 0.478, 10.114], [9.345, 1.273, 7.71], [4.539, 5.926, 7.931], [3.306, 7.641, 9.663], [2.402, 7.455, 7.401], [8.839, 7.193, 11.165], [9.585, 5.311, 5.198], [0.942, 1.181, 11.435], [2.602, 4.665, 12.102], [4.741, 8.423, 7.452], [2.465, 7.288, 12.12], [7.685, 8.437, 16.666], [5.104, 2.772, 8.554], [5.461, 6.691, 12.958], [5.697, 9.625, 5.375], [1.774, 3.389, 7.908], [0.453, 5.468, 11.14], [5.662, 4.224, 6.44], [4.108, 6.221, 13.796], [3.788, 7.325, 8.208], [5.28, 0.76, 12.514], [4.521, 4.858, 23.228], [8.021, 10.111, 23.247], [6.271, 2.194, 22.132], [8.021, 1.079, 21.854], [2.922, 7.713, 20.073], [8.075, 10.269, 13.278], [6.272, 8.816, 23.616], [4.522, 3.605, 21.644], [8.025, 8.86, 21.661], [5.715, 4.998, 19.086], [9.171, 8.373, 16.042], [6.269, 6.006, 23.661], [6.268, 0.76, 23.668], [2.51, 0.8, 11.686], [6.376, 2.487, 19.965], [1.231, 4.579, 19.815], [4.301, 9.717, 19.615], [4.587, 3.31, 19.358], [6.185, 7.587, 20.056], [4.521, 1.078, 21.846], [9.517, 6.163, 18.22], [1.055, 1.346, 19.2], [4.52, 10.112, 23.244], [1.02, 1.079, 21.847], [1.021, 4.86, 23.234], [8.245, 3.413, 19.408], [4.523, 8.858, 21.66], [5.937, 9.983, 14.331], [8.019, 4.858, 23.232], [1.102, 3.612, 18.146], [2.771, 0.762, 23.664], [2.072, 3.634, 15.543], [6.192, 0.723, 15.895], [4.402, 0.941, 18.574], [2.772, 7.448, 22.141], [9.767, 3.566, 23.607], [8.178, 2.0, 17.972], [7.929, 9.789, 17.61], [6.393, 1.115, 17.857], [1.077, 8.485, 19.39], [9.774, 8.818, 23.617], [4.401, 6.514, 19.044], [9.661, 4.951, 19.847], [7.715, 7.316, 17.877], [8.022, 6.334, 21.848], [9.77, 2.197, 22.136], [9.909, 2.316, 20.034], [9.772, 7.449, 22.142], [2.773, 6.007, 23.662], [3.212, 4.96, 19.668], [0.948, 1.077, 17.247], [9.597, 7.738, 19.849], [0.986, 8.7, 17.349], [2.772, 3.567, 23.599], [1.016, 3.606, 21.65], [9.772, 0.762, 23.668], [2.771, 2.195, 22.13], [8.02, 3.606, 21.647], [2.278, 10.199, 19.561], [9.771, 6.007, 23.662], [1.022, 6.331, 21.848], [1.053, 6.38, 18.814], [1.021, 8.857, 21.66], [7.695, 8.758, 19.564], [1.021, 10.113, 23.243], [6.272, 7.449, 22.14], [6.27, 3.564, 23.601], [10.086, 10.082, 17.049], [4.069, 9.979, 14.62], [5.278, 2.922, 17.46], [4.522, 6.331, 21.843], [2.771, 8.819, 23.614], [3.21, 8.12, 15.885], [10.509, 5.873, 16.48], [8.345, 4.601, 17.751], [3.374, 1.596, 15.989], [2.629, 2.452, 20.026], [9.893, 3.072, 15.945], [6.374, 10.244, 19.567], [7.259, 8.987, 10.94], [8.645, 6.188, 14.353], [1.92, 5.04, 16.731], [9.778, 0.474, 15.2], [10.269, 7.127, 14.783], [10.212, 10.187, 19.117], [7.69, 2.15, 12.113], [6.183, 4.981, 16.344], [4.123, 9.236, 11.512], [3.776, 5.948, 17.194]]}, "run_times": ["melt and quench of 2 cells with the learned potential PET-MAD, 64 runs (161 atoms): 2,143 to 4,355 s each on 4 vCPUs (AMD EPYC, Intel Xeon).", "r²SCAN relaxation, 127 runs (161 atoms): 105 to 1,159 s each on 16 vCPUs (AMD EPYC, Intel Xeon).", "HSE06 single point, 4 runs (161 atoms): 403 to 1,160 s each on 16 vCPUs (AMD EPYC, Intel Xeon)."]}